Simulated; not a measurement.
{"formula": "C9H16O4", "space_group": "C2/c", "property": "electric field gradients and quadrupole couplings", "method": {"name": "r²SCAN+rVV10", "program": "dft", "known_error": "In our tests on 74 crystals, 83 quadrupole couplings of various elements lay typically 10% from the measured ones, and within 25% four times in five, though small ones can be far off."}, "notes": ["The gradients are for atoms at rest. Vzz is the tensor's principal value of largest size. A coupling is the size of eQVzz/h, for the isotope's tabulated quadrupole moment Q (Stone, IAEA, INDC(NDS)-0833, 2021). A site's number counts its element's sites in the structure's order.", "Our tests had no ²H. Where water or a CH₃, NH₃ or NH₄ group turns, a measured coupling is an average, and can be far smaller.", "The remaining notes are on the crystal's structure and ground state.", "In a crystal of molecules, the gap in r²SCAN+rVV10 was typically 35 to 45% narrower than by G₀W₀ in our tests."], "caution": "Some of these results are doubtful; see the notes after them.", "structure": {"cell": {"a": 22.566, "b": 4.595, "c": 9.306, "beta": 112.2}, "sites": [["C", "4e", 0, 0.1922, 0.25], ["C", "8f", 0.049, 0.0062, 0.2159], ["C", "8f", 0.0983, 0.1783, 0.1756], ["C", "8f", 0.1474, 0.0254, 0.6541], ["C", "8f", 0.1925, 0.108, 0.0898], ["H", "8f", 0.0246, 0.3366, 0.3487], ["H", "8f", 0.0239, 0.1428, 0.6198], ["H", "8f", 0.0737, 0.1339, 0.8161], ["H", "8f", 0.0746, 0.3046, 0.0694], ["H", "8f", 0.1223, 0.3362, 0.2674], ["H", "8f", 0.1237, 0.2023, 0.5734], ["H", "8f", 0.1756, 0.1356, 0.7621], ["H", "8f", 0.2296, 0.4659, 0.9429], ["O", "8f", 0.1817, 0.3382, 0.0166], ["O", "8f", 0.2435, 0.052, 0.6123]], "relaxed_in": "r²SCAN+rVV10", "starting_structure": "a measured one from the Crystallography Open Database"}, "values": {"sites": {"C1": {"Vzz_1e21_V_per_m2": -0.23, "asymmetry": 0.23}, "C2": {"Vzz_1e21_V_per_m2": -0.44, "asymmetry": 0.34}, "C3": {"Vzz_1e21_V_per_m2": 0.64, "asymmetry": 0.82}, "C4": {"Vzz_1e21_V_per_m2": 0.8, "asymmetry": 0.53}, "C5": {"Vzz_1e21_V_per_m2": 4.2, "asymmetry": 0.83}, "H1": {"Vzz_1e21_V_per_m2": 2.71, "asymmetry": 0.02, "isotope": "2H", "quadrupole_coupling_size_MHz": 0.187, "highest_NQR_line_MHz": 0.141}, "H2": {"Vzz_1e21_V_per_m2": 2.71, "asymmetry": 0.03, "isotope": "2H", "quadrupole_coupling_size_MHz": 0.187, "highest_NQR_line_MHz": 0.142}, "H3": {"Vzz_1e21_V_per_m2": 2.68, "asymmetry": 0.03, "isotope": "2H", "quadrupole_coupling_size_MHz": 0.185, "highest_NQR_line_MHz": 0.14}, "H4": {"Vzz_1e21_V_per_m2": 2.74, "asymmetry": 0.01, "isotope": "2H", "quadrupole_coupling_size_MHz": 0.19, "highest_NQR_line_MHz": 0.143}, "H5": {"Vzz_1e21_V_per_m2": 2.7, "asymmetry": 0.02, "isotope": "2H", "quadrupole_coupling_size_MHz": 0.187, "highest_NQR_line_MHz": 0.141}, "H6": {"Vzz_1e21_V_per_m2": 2.66, "asymmetry": 0.04, "isotope": "2H", "quadrupole_coupling_size_MHz": 0.184, "highest_NQR_line_MHz": 0.14}, "H7": {"Vzz_1e21_V_per_m2": 2.79, "asymmetry": 0.04, "isotope": "2H", "quadrupole_coupling_size_MHz": 0.193, "highest_NQR_line_MHz": 0.147}, "H8": {"Vzz_1e21_V_per_m2": 2.31, "asymmetry": 0.16, "isotope": "2H", "quadrupole_coupling_size_MHz": 0.16, "highest_NQR_line_MHz": 0.126}, "O1": {"Vzz_1e21_V_per_m2": -12.8, "asymmetry": 0.36, "Vzz_axis": "at 87° to its shortest bond (to C)", "isotope": "17O", "quadrupole_coupling_size_MHz": 7.93, "highest_NQR_line_MHz": 2.32}, "O2": {"Vzz_1e21_V_per_m2": 12.5, "asymmetry": 0.2, "Vzz_axis": "at 45° to the line to its nearest atom, an H", "isotope": "17O", "quadrupole_coupling_size_MHz": 7.71, "highest_NQR_line_MHz": 2.3}}}, "ground_state": {"method": "r²SCAN+rVV10", "program": "dft", "energy_above_hull_meV_per_atom": 82, "magnetic_order": "none"}, "notes_on_the_results": {"notes": ["By Löwdin's projections, O1's p orbital along the axis of Vzz holds 1.80 electrons, and the two across it 1.50 each on average; O2's p orbital along the axis of Vzz holds 1.36 electrons, and the two across it 1.73 each on average. These counts move charge from anions to cations, so they compare only between sites with like neighbours, and to about 0.03 electron. In our tests such counts followed large changes of a gradient, but not always those of about 10%.", "Where the asymmetry is near 1, Vzz's sign and axis say little.", "The remaining notes are on the crystal's structure and ground state.", "Its volume ends 7% smaller than in the measured structure from which it began. The calculation leaves out thermal and zero-point expansion."]}, "run_times": {"this_property": ["r²SCAN+rVV10 single point with electric field gradients (58 atoms, 96 k-points): 20 s on 16 vCPUs (Intel Xeon).", "r²SCAN+rVV10 single point (58 atoms, 96 k-points): 26 s on 16 vCPUs (Intel Xeon).", "Together these used 12 vCPU-minutes."]}}